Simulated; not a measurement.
{"title": "SF₄ replacing OH on (*O)₃Si(OH), on amorphous SiO₂ with 4.1 OH per nm², at site 1", "sort": "exchange of an end group", "process": "chemical etching, by neutral molecules or atoms in a vacuum, with no ions, light or solvent", "equation": "(*O)₃Si(OH) + SF₄(g) → (*O)₃SiF + SF₃(OH)(g)", "notation": "A star marks an atom that is bound to the rest of the solid, a dot a dangling bond, and (g) one molecule or atom in the gas.", "surface": "amorphous SiO₂ with 4.1 OH per nm². The values are those of this slab's site 1 alone, and a glass's other sites can differ widely, even with the same formula.", "molecules": ["SF₄, sulfur tetrafluoride"], "series": [{"series": "A molecule breaks one of a surface atom's bonds (the proton's relay: none; the surface: amorphous SiO₂ with 4.1 OH per nm²; the site: 1; the bond: to OH; the atom's end groups: (OH); the atom's bonds to the solid: 3)", "what_changes": "the etchant", "here": "SF₄"}, {"series": "A molecule breaks one of a surface atom's bonds (the etchant: SF₄; the proton's relay: none; the atom's end groups: (OH); the atom's bonds to the solid: 3; the kind of bond: an end group's)", "what_changes": "the surface and its site", "here": "amorphous SiO₂ with 4.1 OH per nm²; site 1; (*O)₃Si(OH); bond to OH"}], "method": {"slab": "The slab was cut from a glass that the learned potential PET-MAD-S 1.6 quenched from the melt, and that r²SCAN+rVV10 relaxed to zero stress. Its lower part is held, and the cut bonds there are capped with H or OH. That potential chose which silanols to condense, and annealed the top, and r²SCAN+rVV10 then chose among several forms. For this record DFT relaxed all but the 34 held atoms of the slab's 101 (Si₂₉H₁₂O₆₀), in a periodic cell of 12.05 by 12.04 Å at 91° (1.45 nm²) that is 27.5 Å high.", "dft": "Plane-wave PAW DFT, with a cutoff of 570 eV (around which the plane waves fade out), the Γ point alone, Gaussian smearing of 0.01 eV and a dipole correction. Each gas is one molecule in a box, at the same cutoff. Structures were converged on r²SCAN+rVV10's own forces, to 0.03 eV/Å unless a doubt says otherwise, by our optimiser, in which a learned potential only chooses the next point. Each energy is then a single point with a search for lower electronic states, magnetic ones included. The values in HSE06-D3(BJ), rev-vdW-DF2, RPBE and ωB97M-V are such single points on r²SCAN+rVV10's structures, and not those methods' own minima or saddles. RPBE has no dispersion term, so can put a state that dispersion binds, as it does a large adsorbed molecule, far too high.", "search": "Paths were searched with the potential PET-MAD (PET-MAD-S 1.6, learned from r²SCAN without spin), with D3(BJ) added. From 2 choices of reacting atoms it relaxed 229 poses with the bonds half made, tried to climb from 28 of them to saddles, and drove the bonds from 16 other starts, and found 20 paths, repeats included. 8 of the lowest paths were then tried in DFT. The record gives one that runs downhill from the gas if there is one, and otherwise the lowest, preferring those without side reactions. Each saddle has a negative curvature in DFT, and was followed down on both sides. A lower path, or another reaction altogether, may exist. Any barrier between the gas and the path's start wasn't searched for in DFT. Beside those counts, a second search from 40 new starts, with another learned potential, offered DFT two further paths. The lowest product was also sought by a second search, from new starts.", "clusters": "A value “on a cluster” is the slab's in ωB97M-V, plus the named method's less ωB97M-V's on H4F4O4SSi, which is cut from each structure around the reacting atoms, with H on its 3 cut bonds. A gas is its own cluster. Those runs are the DFT code's, all-electron and scalar-relativistic, with the functionals in x2c-TZVPPall with added diffuse functions, and with no counterpoise correction. CCSD(T) is on restricted Hartree–Fock orbitals, with a frozen core and frozen natural orbitals, in x2c-TZVPPall, and MP2 adds the step to x2c-QZVPPall with diffuse functions, without extrapolating. Whatever the cluster leaves out, such as most of a molecule's binding by dispersion, stays the hybrid's. As a test of the cut, the change from r²SCAN+rVV10 to ωB97M-V in the barrier differs by 0.04 eV between cluster and slab, or 4% of that value. The lowest product has a cluster of its own, around its reacting atoms and any other changed bonds, which is cut from the surface before the step too. No test of that cut is given.", "zero_point_terms": "They are harmonic, from the vibrations of 11 atoms at and around the reacting bonds, with all the others held.", "warnings": "The optimiser's points go through the program's interface for dynamics, which can warn of a trajectory's energy whenever the search jumps to an unrelated structure. A real change of electronic state at a given structure shows against its single point, and is then listed as a doubt."}, "known_errors": ["Where 17 saddles from the same search were set against experiments, mostly for small molecules on silicon and metals, r²SCAN+rVV10's energy from the gas was off by 0.38 eV on average (70% of their mean size), and too low in 16. Against seven measured activation energies of eliminations from silanes, halodisilanes and germanes in the gas, r²SCAN+rVV10 with zero-point terms was off by 0.18 eV on average (8%), and missed our mark on the changes between like reactions (0.28 eV off, or about 100% of their mean size). On those molecules ωB97M-V (7%) and CCSD(T) (5%) met our marks. The highest step of one atom's removal didn't predict the measured activation energies of eight whole etches of Si and SiO₂, and missed our mark. Three of those, all by halogens or their atoms, had a stage for which no path to a stable product was found, and the other five were off by 0.8 eV on average (about 80%).", "In a random 44 steps with a whole barrier, a harder search from another seed moved that by a mean 0.04 eV (3%), and lowered no highest saddle by over 0.05 eV, but in two it found only a barrier 0.3 or 0.5 eV (5 or 48%) higher. Of eight with a partial or stray path, it lowered one by 1.05 eV (75% of those barriers' mean). Of 11 with no barrier, it gave a saddle in one. ", "Energies are electronic ones, extrapolated to no smearing, with no zero-point, thermal or entropy terms and no spin–orbit coupling. They hold for this slab and coverage, and the slab's size wasn't varied for this case."], "doubts": ["This is one patch of 1.5 nm² of one glass, whose sites differ from each other and from other patches'. It has strained small rings, and hollows about 5 Å deep."], "reacting_bonds": {"mechanism_searched": "The reacting Si atom gains F, and the O atom from which it parts gains SF₃.", "site_and_mechanism": "directly", "bonds_to_form": ["Si74–F105", "O98–S102"], "bonds_to_break": ["F105–S102", "Si74–O98"]}, "outcome": "One saddle was found on the path.", "values": [{"quantity": "barrier", "definition": "The energy of the saddle less that of the adsorbed complex. The path itself starts 0.29 eV above the latter, and no barrier between those two was calculated.", "eV": {"r²SCAN+rVV10": 1.12, "CCSD(T) on a cluster": 1.26, "HSE06-D3(BJ)": 1.32, "rev-vdW-DF2": 1.11, "RPBE": 1.5, "ωB97M-V": 1.18}, "agreement": "The slab's 4 methods with dispersion span 0.21 eV, or 19% of r²SCAN+rVV10's value.", "zero_point_term_to_add_eV": {"r²SCAN+rVV10": 0.0}}, {"quantity": "saddle's energy from the gas", "definition": "The energy of the saddle less that of the reactants apart. It's negative where the saddle lies below the gas's level.", "eV": {"r²SCAN+rVV10": 0.58, "CCSD(T) on a cluster": 0.82, "HSE06-D3(BJ)": 0.87, "rev-vdW-DF2": 0.65, "RPBE": 1.46, "ωB97M-V": 0.71}, "agreement": "The slab's 4 methods with dispersion agree on the sign, and span 0.29 eV, or 50% of r²SCAN+rVV10's value. RPBE, without dispersion, has the same sign as r²SCAN+rVV10.", "zero_point_term_to_add_eV": {"r²SCAN+rVV10": 0.02}}, {"quantity": "reverse barrier", "definition": "The energy of the saddle less that of the path's end.", "eV": {"r²SCAN+rVV10": 1.23, "CCSD(T) on a cluster": 1.47, "HSE06-D3(BJ)": 1.45, "rev-vdW-DF2": 1.19, "RPBE": 1.45, "ωB97M-V": 1.31}, "agreement": "The slab's 4 methods with dispersion span 0.26 eV, or 21% of r²SCAN+rVV10's value.", "zero_point_term_to_add_eV": {"r²SCAN+rVV10": 0.01}}, {"quantity": "adsorption energy", "definition": "The energy of the adsorbed complex less that of the reactants apart. It's negative where the gas binds, before it reacts. Only places near the reacting sites were searched.", "eV": {"r²SCAN+rVV10": -0.54, "CCSD(T) on a cluster": -0.44, "HSE06-D3(BJ)": -0.44, "rev-vdW-DF2": -0.46, "RPBE": -0.04, "ωB97M-V": -0.47}, "agreement": "The slab's 4 methods with dispersion agree on the sign, and span 0.10 eV, or 19% of r²SCAN+rVV10's value. RPBE, without dispersion, has the same sign as r²SCAN+rVV10.", "zero_point_term_to_add_eV": {"r²SCAN+rVV10": 0.02}}, {"quantity": "reaction energy", "definition": "The energy of the products apart less that of the reactants apart. It's negative where the step releases energy. The surface after was relaxed from this path's end, and may not be in its lowest form.", "eV": {"r²SCAN+rVV10": -0.38, "CCSD(T) on a cluster": -0.44, "HSE06-D3(BJ)": -0.35, "rev-vdW-DF2": -0.35, "RPBE": -0.43, "ωB97M-V": -0.38}, "agreement": "The slab's 4 methods with dispersion agree on the sign, and span 0.03 eV, or 8% of r²SCAN+rVV10's value. RPBE, without dispersion, has the same sign as r²SCAN+rVV10.", "zero_point_term_to_add_eV": {"r²SCAN+rVV10": 0.01}}, {"quantity": "reaction energy to the lowest product found", "definition": "The same equation's energy, to the lowest product of a separate search over sites and conformers, which a learned potential proposed and DFT relaxed. No path to that product was calculated. This case's series take this value. Its route or site: directly. In it Si74 is bonded to F103, O77, O78 and O63; F103 is bonded to Si74.", "eV": {"r²SCAN+rVV10": -0.57, "CCSD(T) on a cluster": -0.63, "HSE06-D3(BJ)": -0.55, "rev-vdW-DF2": -0.54, "RPBE": -0.58, "ωB97M-V": -0.56}, "agreement": "The slab's 4 methods with dispersion agree on the sign, and span 0.03 eV, or 5% of r²SCAN+rVV10's value. RPBE, without dispersion, has the same sign as r²SCAN+rVV10."}, {"quantity": "reaction energy before anything leaves", "definition": "The energy of the path's end less that of the reactants apart.", "eV": {"r²SCAN+rVV10": -0.66, "CCSD(T) on a cluster": -0.65, "HSE06-D3(BJ)": -0.58, "rev-vdW-DF2": -0.54, "RPBE": 0.01, "ωB97M-V": -0.6}, "agreement": "The slab's 4 methods with dispersion agree on the sign, and span 0.12 eV, or 18% of r²SCAN+rVV10's value.", "zero_point_term_to_add_eV": {"r²SCAN+rVV10": 0.01}}, {"quantity": "desorption energy of what leaves, with its change to another shape", "definition": "The energy of the products apart less that of the path's end. It includes the surface's relaxation afterwards, and no barrier to it was searched for. In r²SCAN+rVV10 its surface after the step lies 0.20 eV above the lowest product found, so a better way to the gas may need up to that much less. The molecule also has another shape at the path's end than in the gas, with one F–S–F angle of 99° against 172°. The value includes that change, and so is no plain binding energy.", "eV": {"r²SCAN+rVV10": 0.28, "CCSD(T) on a cluster": 0.2, "HSE06-D3(BJ)": 0.23, "rev-vdW-DF2": 0.19, "RPBE": -0.44, "ωB97M-V": 0.22}, "agreement": "The slab's 4 methods with dispersion agree on the sign, and span 0.09 eV, or 32% of r²SCAN+rVV10's value. RPBE, without dispersion, has the opposite sign to r²SCAN+rVV10.", "zero_point_term_to_add_eV": {"r²SCAN+rVV10": 0.0}}], "rate_constants": {"about": "log₁₀ of rates in s⁻¹ over one saddle at one site, by harmonic transition-state theory. Each takes its method's energies, and r²SCAN+rVV10's quantum vibrations of the atoms that the zero-point terms cover, with those under 50 cm⁻¹ raised to that. The spread is that of the methods with dispersion. It isn't the whole error, since tunnelling, other paths, anharmonic motion and the other atoms' entropy are left out. None is given where a barrier is too low for the theory, or from a molecule that the method binds by under 3kT. They haven't been checked against measurements, and aren't rates of growth or etching.", "tables": [{"of": "From the gas over the saddle. It's for a free site and an ideal gas at 1 Torr, and holds while adsorbed molecules mostly desorb again. None is given where they would mostly fill the site.", "rates": [{"celsius": 25, "log10_per_second": {"r²SCAN+rVV10": -10.0, "CCSD(T) on a cluster": -14.1, "HSE06-D3(BJ)": -15.0, "rev-vdW-DF2": -11.2, "RPBE": -24.9, "ωB97M-V": -12.2}, "spread_in_decades": 5.0}, {"celsius": 250, "log10_per_second": {"r²SCAN+rVV10": -5.4, "CCSD(T) on a cluster": -7.7, "HSE06-D3(BJ)": -8.3, "rev-vdW-DF2": -6.1, "RPBE": -13.9, "ωB97M-V": -6.6}, "spread_in_decades": 2.9}, {"celsius": 600, "log10_per_second": {"r²SCAN+rVV10": -2.8, "CCSD(T) on a cluster": -4.1, "HSE06-D3(BJ)": -4.5, "rev-vdW-DF2": -3.2, "RPBE": -7.8, "ωB97M-V": -3.5}, "spread_in_decades": 1.7}]}, {"of": "From the adsorbed complex over the saddle. The molecule can desorb instead, so this doesn't rank gases by how readily they react.", "rates": [{"celsius": 25, "log10_per_second": {"r²SCAN+rVV10": -7.0, "CCSD(T) on a cluster": -9.3, "HSE06-D3(BJ)": -10.3, "rev-vdW-DF2": -6.8, "RPBE": null, "ωB97M-V": -7.9}, "spread_in_decades": 3.5}, {"celsius": 250, "log10_per_second": {"r²SCAN+rVV10": 1.2, "CCSD(T) on a cluster": -0.2, "HSE06-D3(BJ)": -0.7, "rev-vdW-DF2": 1.2, "RPBE": null, "ωB97M-V": 0.6}, "spread_in_decades": 1.9}, {"celsius": 600, "log10_per_second": {"r²SCAN+rVV10": 5.5, "CCSD(T) on a cluster": 4.7, "HSE06-D3(BJ)": 4.4, "rev-vdW-DF2": 5.5, "RPBE": null, "ωB97M-V": 5.2}, "spread_in_decades": 1.1}]}, {"of": "Backwards from the path's end over the saddle. The molecule can desorb instead, so this doesn't rank gases by how readily they react.", "rates": [{"celsius": 25, "log10_per_second": {"r²SCAN+rVV10": -9.0, "CCSD(T) on a cluster": -13.0, "HSE06-D3(BJ)": -12.8, "rev-vdW-DF2": -8.3, "RPBE": null, "ωB97M-V": -10.3}, "spread_in_decades": 4.7}, {"celsius": 250, "log10_per_second": {"r²SCAN+rVV10": 0.0, "CCSD(T) on a cluster": -2.3, "HSE06-D3(BJ)": -2.2, "rev-vdW-DF2": 0.4, "RPBE": null, "ωB97M-V": -0.8}, "spread_in_decades": 2.7}, {"celsius": 600, "log10_per_second": {"r²SCAN+rVV10": 4.7, "CCSD(T) on a cluster": null, "HSE06-D3(BJ)": 3.5, "rev-vdW-DF2": null, "RPBE": null, "ωB97M-V": null}}]}]}, "states": {"about": "All of these are r²SCAN+rVV10's, unless a key names another method. An atom's number is its place in the cell, and a bonded neighbour is any atom within about 1.3 times the sum of the covalent radii, which at a saddle can be a mere contact. Energies count from the surface before the step, with any arriving gas far away. An imaginary wavenumber is from DFT's curvature along a direction that the optimiser's model gave, so its size is a lower limit. Stiff vibrations are the harmonic ones above 1300 cm⁻¹, of the atoms around the reacting bonds alone. A slab's gap and edges are those of the whole thin slab at its k-points, surface states and underside included, so they aren't the material's own. Where a molecule has no bound empty level, its LUMO is a state of its box. The dipole is the whole cell's, and is positive where its positive end is on top.", "in_order": [{"state": "the surface before the step", "is": "a minimum", "lengths_Å": {"Si74–O98": 1.59}, "stiff_vibrations_per_cm": [3479], "bonded_neighbours_Å": {"Si74": "O98 1.59, O77 1.61, O78 1.64, O63 1.65", "O98": "H99 0.98, Si74 1.59"}, "bader_charges_e": {"Si74": 3.35, "O98": -1.49}, "gap_eV": {"r²SCAN+rVV10": 6.22, "HSE06-D3(BJ)": 7.34}, "band_edges_from_the_vacuum_eV": {"r²SCAN+rVV10": {"highest_filled": -8.15, "lowest_empty": -1.93}, "HSE06-D3(BJ)": {"highest_filled": -9.09, "lowest_empty": -1.75}}, "dipole_e_Å": -0.49}, {"state": "the arriving gas", "is": "a molecule of SF₄", "lengths_Å": {"F105–S102": 1.66}, "bonded_neighbours_Å": {"S102": "F103 1.56, F104 1.56, F106 1.66, F105 1.66", "F105": "S102 1.66"}, "bader_charges_e": {"S102": 2.69, "F105": -0.66}, "homo_lumo_gap_eV": {"r²SCAN+rVV10": 5.69, "HSE06-D3(BJ)": 7.04}}, {"state": "the adsorbed complex", "is": "a minimum off the path, the lowest that was found with the gas whole, which may lie at another site", "energy_eV": -0.54, "lengths_Å": {"F105–S102": 1.63, "F106–H93": 1.85, "S102–O98": 2.64}, "stiff_vibrations_per_cm": [3288], "bonded_neighbours_Å": {"H93": "O92 0.97", "O98": "H99 0.99, Si74 1.61", "S102": "F103 1.56, F104 1.56, F105 1.63, F106 1.77", "F105": "S102 1.63", "F106": "S102 1.77"}, "bader_charges_e": {"H93": 0.64, "O98": -1.47, "S102": 2.67, "F105": -0.67, "F106": -0.66, "sum over the atoms from the gas": -0.03}, "gap_eV": {"r²SCAN+rVV10": 5.33, "HSE06-D3(BJ)": 6.7}, "dipole_e_Å": -0.48}, {"state": "the path's start", "is": "a minimum", "energy_eV": -0.26, "lengths_Å": {"Si74–F105": 3.43, "O98–S102": 2.71, "F105–S102": 1.82, "Si74–O98": 1.61}}, {"state": "the saddle", "is": "a saddle", "energy_eV": 0.58, "lengths_Å": {"Si74–F105": 2.15, "O98–S102": 2.14, "F105–S102": 2.46, "Si74–O98": 1.71}, "angles_deg": {"S102–F105–Si74": 89, "O98–Si74–F105": 78, "F105–S102–O98": 64, "Si74–O98–S102": 114}, "imaginary_wavenumber_per_cm": 173, "stiff_vibrations_per_cm": [3358], "bonded_neighbours_Å": {"Si74": "O63 1.64, O77 1.64, O78 1.65, O98 1.71, F105 2.15", "O98": "H99 0.99, Si74 1.71", "S102": "F104 1.54, F106 1.56, F103 1.59", "F105": "Si74 2.15"}, "bader_charges_e": {"Si74": 3.34, "O98": -1.32, "S102": 2.68, "F105": -0.8}, "gap_eV": {"r²SCAN+rVV10": 4.14, "HSE06-D3(BJ)": 5.5}, "dipole_e_Å": -0.03}, {"state": "the path's end", "is": "a minimum", "energy_eV": -0.66, "lengths_Å": {"Si74–F105": 1.58, "O98–S102": 1.61, "F105–S102": 4.31, "Si74–O98": 3.14}, "stiff_vibrations_per_cm": [3213], "bonded_neighbours_Å": {"Si74": "F105 1.58, O77 1.60, O78 1.62, O63 1.63", "O98": "H99 1.00, S102 1.61", "S102": "F106 1.56, F104 1.57, F103 1.86, O98 1.61", "F105": "Si74 1.58"}, "bader_charges_e": {"Si74": 3.36, "O98": -1.25, "S102": 2.62, "F105": -0.86}, "gap_eV": {"r²SCAN+rVV10": 5.15, "HSE06-D3(BJ)": 6.45}, "dipole_e_Å": -0.56}, {"state": "the surface after the step", "is": "a minimum", "lengths_Å": {"Si74–F105": 1.56}, "bonded_neighbours_Å": {"Si74": "F105 1.56, O77 1.61, O78 1.62, O63 1.63", "F105": "Si74 1.56"}, "bader_charges_e": {"Si74": 3.37, "F105": -0.86}, "gap_eV": {"r²SCAN+rVV10": 6.18, "HSE06-D3(BJ)": 7.32}, "band_edges_from_the_vacuum_eV": {"r²SCAN+rVV10": {"highest_filled": -8.03, "lowest_empty": -1.85}, "HSE06-D3(BJ)": {"highest_filled": -8.98, "lowest_empty": -1.66}}, "dipole_e_Å": -0.43}, {"state": "the leaving gas", "is": "a molecule of HSOF₃", "lengths_Å": {"O98–S102": 1.58}, "stiff_vibrations_per_cm": [3686], "bonded_neighbours_Å": {"O98": "H99 0.97, S102 1.58", "S102": "F106 1.58, F103 1.65, F104 1.74, O98 1.58"}, "bader_charges_e": {"O98": -1.2, "S102": 2.59}, "homo_lumo_gap_eV": {"r²SCAN+rVV10": 6.15, "HSE06-D3(BJ)": 7.43}}]}, "structures": {"about": "Positions in Å of the reacting groups and the atoms that hold them, with the vacuum along +z. The minima and saddles are r²SCAN+rVV10's. The slab is periodic in its plane, so two bonded atoms may be printed a cell apart.", "the path's start": "O63 7.14 2.77 13.54; Si74 7.37 1.82 14.86; O77 6.24 0.69 14.90; O78 8.77 0.97 14.88; O98 7.19 2.72 16.19; H99 7.22 3.69 16.02; S102 9.10 3.01 18.09; F103 10.48 3.22 18.78; F104 9.22 1.51 17.75; F105 9.97 3.32 16.53; F106 8.44 2.62 19.53", "the saddle": "O63 7.20 2.79 13.56; Si74 7.56 1.86 14.86; O77 6.31 0.79 14.90; O78 8.76 0.73 14.86; O98 7.13 2.72 16.28; H99 6.99 3.66 16.03; S102 8.78 3.14 17.59; F103 9.99 3.33 18.59; F104 8.97 1.62 17.55; F105 9.29 3.10 15.18; F106 7.72 3.18 18.72", "the path's end": "O63 7.23 2.76 13.55; Si74 7.49 1.76 14.82; O77 6.24 0.76 14.96; O78 8.78 0.79 14.76; O98 5.30 3.87 15.62; H99 6.02 4.56 15.63; S102 3.82 4.48 15.61; F103 2.02 4.94 15.62; F104 3.52 3.98 17.07; F105 7.68 2.62 16.12; F106 3.32 3.23 14.82"}, "run_times": ["search for the step's paths with the learned potential PET-MAD and D3(BJ) (106 atoms): 5,996 s on 16 vCPUs (AMD EPYC).", "starts for a second search with the learned potential PET-MAD and D3(BJ) (106 atoms): 528 s on 8 vCPUs (AMD EPYC).", "searches for saddles and their ends with a learned potential, and not DFT (106 atoms): 23 s on one shared H100.", "single points on a second search's paths with the learned potential PET-MAD and D3(BJ) (106 atoms): 513 s on 4 vCPUs (AMD EPYC).", "r²SCAN+rVV10 relaxation, with the learned potential PET-MAD choosing the steps, 10 runs (100 to 106 atoms): 54 to 161 s each on 16 vCPUs (AMD EPYC, Intel Xeon).", "r²SCAN+rVV10 single point, with a search for lower electronic states, 13 runs (100 to 106 atoms): 46 to 168 s each on 16 vCPUs (AMD EPYC, Intel Xeon).", "r²SCAN+rVV10 relaxation of a molecule in the DFT code, with the learned potential PET-MAD choosing the steps, 3 runs (5 to 6 atoms): 26 to 130 s each on 8 vCPUs (AMD EPYC, Intel Xeon).", "r²SCAN+rVV10 single point of a molecule in the DFT code, with a search for lower electronic states, 3 runs (5 to 6 atoms): 24 to 38 s each on 8 vCPUs (AMD EPYC, Intel Xeon).", "r²SCAN+rVV10 search for saddles and their ends in the DFT code, with the learned potential PET-MAD choosing the steps (106 atoms): 1,714 s on 16 vCPUs (Intel Xeon).", "search for the lowest product with the learned potential PET-MAD and D3(BJ) (106 atoms): 515 s on 16 vCPUs (AMD EPYC).", "first guesses at the step's saddles with the learned potential PET-MAD and D3(BJ) (106 atoms): 494 s on 16 vCPUs (Intel Xeon).", "relaxations with a learned potential, and not DFT (100 atoms): 27 s on one shared H100.", "checks of the proposed structures with the learned potential PET-MAD and D3(BJ) (106 atoms): 50 s on 8 vCPUs (AMD EPYC).", "rev-vdW-DF2 single point, with a search for lower electronic states, 2 runs (100 to 101 atoms): 38 to 48 s each on 16 vCPUs (AMD EPYC, Intel Xeon).", "RPBE single point, with a search for lower electronic states, 2 runs (100 to 101 atoms): 36 to 74 s each on 16 vCPUs (Intel Xeon).", "HSE06-D3(BJ) single point, with a search for lower electronic states (100 atoms): 16 s on one H200.", "ωB97M-V single point, with a search for lower electronic states, 2 runs (100 to 101 atoms): 24 to 26 s each on one H200.", "rev-vdW-DF2 single point of a molecule in the DFT code, with a search for lower electronic states, 2 runs (5 to 6 atoms): 17 to 26 s each on 8 vCPUs (AMD EPYC).", "RPBE single point of a molecule in the DFT code, with a search for lower electronic states, 2 runs (5 to 6 atoms): 8 to 14 s each on 8 vCPUs (AMD EPYC).", "HSE06-D3(BJ) single point of a molecule in the DFT code, with a search for lower electronic states, 2 runs (5 to 6 atoms): 17 to 32 s each on 8 vCPUs (AMD EPYC).", "ωB97M-V single point of a molecule in the DFT code, with a search for lower electronic states, 2 runs (5 to 6 atoms): 55 to 141 s each on 8 vCPUs (AMD EPYC).", "HSE06-D3(BJ) single point, with a search for lower electronic states (101 atoms): 22 s on one H100.", "rev-vdW-DF2 single points on 4 structures in the DFT code, with a search for lower electronic states (106 atoms): 226 s on 16 vCPUs (AMD EPYC).", "RPBE single points on 4 structures in the DFT code, with a search for lower electronic states (106 atoms): 118 s on 16 vCPUs (Intel Xeon).", "HSE06-D3(BJ) single points on 4 structures in the DFT code, with a search for lower electronic states (106 atoms): 64 s on one H200.", "ωB97M-V single points on 4 structures in the DFT code, with a search for lower electronic states (106 atoms): 132 s on one H200.", "r²SCAN+rVV10 force constants by finite differences in the DFT code, 5 runs (100 to 106 atoms): 335 to 785 s each on 16 vCPUs (AMD EPYC, Intel Xeon).", "r²SCAN+rVV10 force constants by finite differences in the DFT code, 2 runs (5 to 6 atoms): 89 to 176 s each on 8 vCPUs (AMD EPYC).", "single points of a molecule or a capped cluster in HSE06-D3(BJ), ωB97M-V, r²SCAN+rVV10, in a triple-zeta basis, in the DFT code, 8 runs (5 to 14 atoms): 4 to 10 s each on 8 vCPUs (AMD EPYC, AMD EPYC 9755).", "CCSD(T) of a molecule or a capped cluster in a triple-zeta basis, with MP2 in a quadruple-zeta one, in the DFT code, 5 runs (5 to 9 atoms): 11 to 34 s each on 8 vCPUs (AMD EPYC, AMD EPYC 9755).", "CCSD(T) of a molecule or a capped cluster in a triple-zeta basis, with MP2 in a quadruple-zeta one, in the DFT code, 3 runs (14 atoms): 46 to 64 s each on 32 vCPUs (AMD EPYC)."]}